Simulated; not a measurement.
{"formula": "MgCoPt2", "space_group": "P4/mmm", "property": "relaxed structure and formation energy", "method": {"name": "r²SCAN", "program": "our DFT code", "known_error": "On magnetic metals in our tests, it missed measured formation enthalpies by 0.08 eV per atom and volumes by 2% on average. Its competing phases and elements may have used any of our builds. Put on one zero, their energies agreed within 0.13 meV per atom in nine of ten, but about one magnetic run in fifty ended in another state."}, "notes": ["A learned potential took the relaxation's first steps, and DFT finished it. No distortion of lower symmetry was looked for, except any that an order of spins or orbitals brings, so the crystal may be unstable against one.", "The values with spin–orbit coupling rest on a further run, with no atom moved and the spins started along c. All the others leave it out. In our tests on six compounds, our DFT code and VASP differed by 0.01 eV per atom on average in the coupling's effect on the formation energy.", "The hull is built from a list of measured and predicted phases of these elements, in the same method. Most of those were relaxed by a learned potential and then loosely by DFT, which in a few left the potential's cell as it was.", "In our tests the cohesive energies of 22 transition metals missed by 0.4 eV per atom on average, and a compound carries its elements' errors in proportion.", "The states at the Fermi level are averaged over about 0.1 eV.", "The formation energy is relative to hcp Mg, ferromagnetic fcc Co (lower in r²SCAN than its usual form) and fcc Pt.", "r²SCAN puts the magnetic metals Cr, Fe and Co too low in energy beside many of their compounds, so one that has been made can seem unstable, most of all where that element is among its competing phases. In our tests, the formation energies of CoSb, Co₂P, Zr₂Co, HfCo₂, FeGe, FeSi and Cr₃Si lay about 0.1 to 0.2 eV per atom above measured ones, but those of Pt's alloys with Cr or Fe (CrPt₃, FePt, FePt₃ and Fe₃Pt) lay about as far below.", "r²SCAN can give a metal moments that are too large, or that the real one lacks, and can choose the wrong order."], "structure": {"cell": {"a": 2.827, "c": 7.245}, "sites": [["Mg", "1a", 0, 0, 0], ["Co", "1b", 0, 0, 0.5], ["Pt", "2h", 0.5, 0.5, 0.2628]], "relaxed_in": "r²SCAN", "before_relaxation": {"source": "a calculated one from the Alexandria database", "space_group": "P4/mmm", "cell": {"a": 2.829, "c": 7.349}, "sites": [["Mg", "1a", 0, 0, 0], ["Co", "1b", 0, 0, 0.5], ["Pt", "2h", 0.5, 0.5, 0.2653]]}}, "values": {"formation_energy_eV_per_atom": -0.483, "energy_above_hull_meV_per_atom": 68, "cohesive_energy_eV_per_atom": 4.93, "band_gap_eV": 0.0, "states_at_fermi_level_per_eV_per_atom": 0.38, "unenhanced_sommerfeld_coefficient_mJ_per_K2_per_mol_of_atoms": 0.9, "density_g_per_cm3": 13.57, "volume_Å3_per_atom": 14.48, "magnetic_order": "ferromagnetic", "kind_of_order_is_decided_in_this_method": true, "net_moment_μB_per_formula_unit": 2.49, "formation_energy_with_spin_orbit_eV_per_atom": -0.459, "band_gap_with_spin_orbit_eV": 0.0, "states_at_fermi_level_with_spin_orbit_per_eV_per_atom": 0.4, "dimensions_of_bonding": 3, "is_polar": false, "nearest_neighbours_Å": {"Co–Pt": 2.64, "Mg–Pt": 2.76}, "neighbours": {"Mg": "8 Pt at 2.76 Å and 4 Mg at 2.83 Å [cuboctahedron]", "Co": "8 Pt at 2.64 Å and 4 Co at 2.83 Å [cuboctahedron]", "Pt": "4 Co at 2.64 Å, 4 Mg at 2.76 Å and 4 Pt at 2.83 Å [cuboctahedron]"}, "shortest_distances_of_other_pairs_Å": {"Mg–Co": 3.62}, "lowest_mixture_of_other_formulas": [{"formula": "Co3Pt", "space_group": "P6_3/mmc", "share_of_atoms": 0.333, "formation_energy_eV_per_atom": -0.117, "structure_is_from": "the Materials Project"}, {"formula": "MgPt3", "space_group": "Pm-3m", "share_of_atoms": 0.333, "formation_energy_eV_per_atom": -0.625, "structure_is_from": "the Materials Project"}, {"formula": "MgPt", "space_group": "P4/mmm", "share_of_atoms": 0.333, "formation_energy_eV_per_atom": -0.912, "structure_is_by_analogy": true}], "energy_above_that_mixture_meV_per_atom": 68}, "notes_on_the_results": {"notes": ["Another structure of this formula, one built by analogy with a form of MgMnPt₂, in space group Fm-3m, lies 69 meV per atom above the crystal.", "The search for the ground state has two passes, and its times and messages cover both. That descent is used where it ends clearly lower. The competing phases had no such descent, so a magnetic one may have a lower state too, which would raise the crystal against it.", "The filling of the orbitals can lower the symmetry, and so split sites and k-points that would be equivalent. The space group, polarity and names of k-points here are those of the structure with any slight distortion averaged out."]}, "run_times": {"relaxation_and_ground_state": ["The learned potential PET-OMat, first guess at the structure, which DFT may not use (4 atoms): 7 s on 4 vCPUs (AMD EPYC).", "Our DFT code, r²SCAN single point, 14 runs (spin-polarised): from 15 s (4 atoms, 144 k-points) to 9.2 min (8 atoms, 864 k-points) on 4 vCPUs (Intel Xeon), summing to 19 min.", "Our DFT code, r²SCAN single point, 3 runs (spin-polarised): from 15 s (16 atoms, 200 k-points, light settings) to 36 s (16 atoms, 192 k-points, light settings) on 16 vCPUs, summing to 81 s.", "Our DFT code, r²SCAN relaxation, 5 runs (spin-polarised): from 92 s (4 atoms, 845 k-points, 4 steps) to 9.4 min (4 atoms, 3,468 k-points, 6 steps) on 4 vCPUs (Intel Xeon), summing to 17 min.", "Our DFT code, r²SCAN relaxation, 3 runs (spin-polarised): from 20 s (8 atoms, 507 k-points, 5 steps) to 69 s (4 atoms, 3,468 k-points, 6 steps) on 16 vCPUs (AMD EPYC), summing to 2.2 min.", "Our DFT code, r²SCAN single point, 5 runs (light settings): from 9 s (4 atoms, 768 k-points) to 33 s (8 atoms, 384 k-points, spin-polarised) on 4 vCPUs (Intel Xeon), summing to 1.8 min.", "Our DFT code, r²SCAN single point (16 atoms, 250 k-points, spin-polarised, light settings): 44 s on 16 vCPUs (Intel Xeon).", "Our DFT code, r²SCAN relaxation (8 atoms, 400 k-points, spin-polarised, 6 steps): 21 s on 16 vCPUs (Intel Xeon).", "Our DFT code, r²SCAN search for the lowest filling of the orbitals, 11 runs (spin-polarised): from 19 s (4 atoms, 144 k-points) to 3.6 min (16 atoms, 256 k-points, light settings) on 4 vCPUs (Intel Xeon), summing to 14 min.", "Our DFT code, r²SCAN relaxation, 7 runs (spin-polarised): from 33 s (4 atoms, 845 k-points, 5 steps) to 3.0 min (8 atoms, 1,734 k-points, 5 steps) on 4 vCPUs (Intel Xeon), summing to 11 min.", "Our DFT code, r²SCAN single point, 6 runs (light settings): from 17 s (4 atoms, 768 k-points) to 2.2 min (16 atoms, 250 k-points, spin-polarised) on 4 vCPUs (Intel Xeon), summing to 5.0 min.", "Our DFT code, r²SCAN single point, with its SCF unconverged, 2 runs (spin-polarised): 6.4 min (8 atoms, 1,734 k-points) and 9.3 min (16 atoms, 256 k-points, light settings) on 4 vCPUs (Intel Xeon).", "Our DFT code, r²SCAN relaxation, with its SCF unconverged, 2 runs (8 atoms, spin-polarised): 3.8 min (864 k-points) and 6.9 min (1,734 k-points) on 4 vCPUs (Intel Xeon).", "Our DFT code, r²SCAN single point with band energies (4 atoms, 3,468 k-points, bands at 333 k-points, spin-polarised): 72 s on 4 vCPUs (Intel Xeon).", "Our DFT code, r²SCAN search for the lowest filling of the orbitals with band energies (4 atoms, 3,468 k-points, bands at 333 k-points, spin-polarised): 94 s on 4 vCPUs (Intel Xeon).", "Our DFT code, r²SCAN single point with density of states (4 atoms, 2,304 k-points, spin-polarised): 94 s on 4 vCPUs (Intel Xeon).", "Our DFT code, r²SCAN search for the lowest filling of the orbitals with density of states (4 atoms, 2,304 k-points, spin-polarised): 47 s on 4 vCPUs (Intel Xeon).", "Our DFT code, r²SCAN+SOC single point with density of states (4 atoms, 2,304 k-points): 4.4 min on 4 vCPUs (Intel Xeon).", "Our DFT code, r²SCAN+SOC search for the lowest filling of the orbitals with density of states (4 atoms, 2,304 k-points): 3.5 min on 4 vCPUs (Intel Xeon).", "Together these used 8.4 vCPU-hours."]}}